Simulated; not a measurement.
{"series": "recombinative desorption, as the site changes (reaction: H* + H* → H₂(g); crystal: Ge; face: (001)-2×1; cover of the other sites: none; strain: strained by −1.5% in its plane)", "what_changes": "the site", "about": "These values are gathered from the members' own records, and the series may have further members that aren't given here. A pair of members is compared in the methods that have both. The methods disagree on it if two put it in opposite orders, each by more than any stated margin, and it's otherwise too close to tell if one is within that margin. Signs are counted likewise. A percentage is null where the mean size is within the margin. Agreement between methods doesn't show that they're right.", "quantities": [{"quantity": "the barrier from the lowest earlier minimum on the surface to the saddle, in eV", "methods_and_checks": ["Plane-wave PAW DFT on slabs in the DFT code, with no zero-point terms. A learned potential proposed the structures, r²SCAN+rVV10 converged them, and any other method is a single point on those. This sort of step missed our check against measurements. Against 6 measured barriers to the desorption of H₂ from Si, Ge and diamond, and of HCl and HBr from Ge, with zero-point terms added and the lowest of our mechanisms for each, r²SCAN+rVV10 was off by 0.33 eV on average (15% of their mean size), and too high in 4. On the same structures the error was 0.34 eV (15%) in HSE06-D3(BJ), 0.43 eV (19%) in rev-vdW-DF2, 0.49 eV (21%) in RPBE. Of 8 differences over 0.3 eV between those cases, r²SCAN+rVV10 had the right sign in 8, and was off by 0.63 eV (39%) on average. Most of the references rest on desorption peaks with an assumed prefactor, and are uncertain by about 15%. The largest misses, on diamond, are each for one mechanism. RPBE has no dispersion term, so can put a state that dispersion binds, as it does a large adsorbed molecule, far too high. The methods' agreement is therefore also counted without it."], "members": [{"member": "at neighbouring atoms of two dimers in one row (Ge–H and Ge–H)", "r²SCAN+rVV10": 1.48, "HSE06-D3(BJ)": 1.56, "rev-vdW-DF2": 1.21, "RPBE": 1.24}, {"member": "at the two atoms of one dimer (Ge–H and Ge–H)", "note": "Its own record lists a doubt.", "r²SCAN+rVV10": 1.97, "HSE06-D3(BJ)": 1.98, "rev-vdW-DF2": 1.7, "RPBE": 1.74}], "agreement": {"margin": 0.03, "all methods but RPBE": {"on_each_member's_sign": {"agree": 2, "disagree": 0}, "on_each_pair's_order": {"agree": 1, "disagree": 0}}, "all methods": {"on_each_member's_sign": {"agree": 2, "disagree": 0}, "on_each_pair's_order": {"agree": 1, "disagree": 0}}, "HSE06-D3(BJ) against r²SCAN+rVV10": {"on_each_member's_sign": {"agree": 2, "disagree": 0}, "on_each_pair's_order": {"agree": 1, "disagree": 0}, "mean_difference": 0.045, "mean_absolute_difference_as_percent_of_the_mean_size": 2.6, "mean_absolute_difference_in_changes_between_members_as_percent_of_their_mean_size": 14.3}, "rev-vdW-DF2 against r²SCAN+rVV10": {"on_each_member's_sign": {"agree": 2, "disagree": 0}, "on_each_pair's_order": {"agree": 1, "disagree": 0}, "mean_difference": -0.27, "mean_absolute_difference_as_percent_of_the_mean_size": 15.7, "mean_absolute_difference_in_changes_between_members_as_percent_of_their_mean_size": 0.0}, "RPBE against r²SCAN+rVV10": {"on_each_member's_sign": {"agree": 2, "disagree": 0}, "on_each_pair's_order": {"agree": 1, "disagree": 0}, "mean_difference": -0.235, "mean_absolute_difference_as_percent_of_the_mean_size": 13.6, "mean_absolute_difference_in_changes_between_members_as_percent_of_their_mean_size": 2.0}}}, {"quantity": "the largest rise on the whole way from the reactants to the products, any desorption included, in eV", "methods_and_checks": ["Plane-wave PAW DFT on slabs in the DFT code, with no zero-point terms. A learned potential proposed the structures, r²SCAN+rVV10 converged them, and any other method is a single point on those. This sort of step missed our check against measurements. Against 6 measured barriers to the desorption of H₂ from Si, Ge and diamond, and of HCl and HBr from Ge, with zero-point terms added and the lowest of our mechanisms for each, r²SCAN+rVV10 was off by 0.33 eV on average (15% of their mean size), and too high in 4. On the same structures the error was 0.34 eV (15%) in HSE06-D3(BJ), 0.43 eV (19%) in rev-vdW-DF2, 0.49 eV (21%) in RPBE. Of 8 differences over 0.3 eV between those cases, r²SCAN+rVV10 had the right sign in 8, and was off by 0.63 eV (39%) on average. Most of the references rest on desorption peaks with an assumed prefactor, and are uncertain by about 15%. The largest misses, on diamond, are each for one mechanism. RPBE has no dispersion term, so can put a state that dispersion binds, as it does a large adsorbed molecule, far too high. The methods' agreement is therefore also counted without it."], "members": [{"member": "at neighbouring atoms of two dimers in one row (Ge–H and Ge–H)", "r²SCAN+rVV10": 1.48, "HSE06-D3(BJ)": 1.56, "rev-vdW-DF2": 1.21, "RPBE": 1.24}, {"member": "at the two atoms of one dimer (Ge–H and Ge–H)", "note": "Its own record lists a doubt.", "r²SCAN+rVV10": 1.97, "HSE06-D3(BJ)": 1.98, "rev-vdW-DF2": 1.7, "RPBE": 1.74}], "agreement": {"margin": 0.03, "all methods but RPBE": {"on_each_member's_sign": {"agree": 2, "disagree": 0}, "on_each_pair's_order": {"agree": 1, "disagree": 0}}, "all methods": {"on_each_member's_sign": {"agree": 2, "disagree": 0}, "on_each_pair's_order": {"agree": 1, "disagree": 0}}, "HSE06-D3(BJ) against r²SCAN+rVV10": {"on_each_member's_sign": {"agree": 2, "disagree": 0}, "on_each_pair's_order": {"agree": 1, "disagree": 0}, "mean_difference": 0.045, "mean_absolute_difference_as_percent_of_the_mean_size": 2.6, "mean_absolute_difference_in_changes_between_members_as_percent_of_their_mean_size": 14.3}, "rev-vdW-DF2 against r²SCAN+rVV10": {"on_each_member's_sign": {"agree": 2, "disagree": 0}, "on_each_pair's_order": {"agree": 1, "disagree": 0}, "mean_difference": -0.27, "mean_absolute_difference_as_percent_of_the_mean_size": 15.7, "mean_absolute_difference_in_changes_between_members_as_percent_of_their_mean_size": 0.0}, "RPBE against r²SCAN+rVV10": {"on_each_member's_sign": {"agree": 2, "disagree": 0}, "on_each_pair's_order": {"agree": 1, "disagree": 0}, "mean_difference": -0.235, "mean_absolute_difference_as_percent_of_the_mean_size": 13.6, "mean_absolute_difference_in_changes_between_members_as_percent_of_their_mean_size": 2.0}}}, {"quantity": "the reaction energy, in eV", "methods_and_checks": ["Plane-wave PAW DFT on slabs in the DFT code, with no zero-point terms. A learned potential proposed the structures, r²SCAN+rVV10 converged them, and any other method is a single point on those. This sort of step missed our check against measurements. Against 6 measured barriers to the desorption of H₂ from Si, Ge and diamond, and of HCl and HBr from Ge, with zero-point terms added and the lowest of our mechanisms for each, r²SCAN+rVV10 was off by 0.33 eV on average (15% of their mean size), and too high in 4. On the same structures the error was 0.34 eV (15%) in HSE06-D3(BJ), 0.43 eV (19%) in rev-vdW-DF2, 0.49 eV (21%) in RPBE. Of 8 differences over 0.3 eV between those cases, r²SCAN+rVV10 had the right sign in 8, and was off by 0.63 eV (39%) on average. Most of the references rest on desorption peaks with an assumed prefactor, and are uncertain by about 15%. The largest misses, on diamond, are each for one mechanism. RPBE has no dispersion term, so can put a state that dispersion binds, as it does a large adsorbed molecule, far too high. The methods' agreement is therefore also counted without it."], "members": [{"member": "at neighbouring atoms of two dimers in one row (Ge–H and Ge–H)", "r²SCAN+rVV10": 0.99, "HSE06-D3(BJ)": 0.93, "rev-vdW-DF2": 0.6, "RPBE": 0.44}, {"member": "at the two atoms of one dimer (Ge–H and Ge–H)", "note": "Its own record lists a doubt.", "r²SCAN+rVV10": 1.22, "HSE06-D3(BJ)": 1.19, "rev-vdW-DF2": 0.8, "RPBE": 0.66}], "agreement": {"margin": 0.03, "all methods but RPBE": {"on_each_member's_sign": {"agree": 2, "disagree": 0}, "on_each_pair's_order": {"agree": 1, "disagree": 0}}, "all methods": {"on_each_member's_sign": {"agree": 2, "disagree": 0}, "on_each_pair's_order": {"agree": 1, "disagree": 0}}, "HSE06-D3(BJ) against r²SCAN+rVV10": {"on_each_member's_sign": {"agree": 2, "disagree": 0}, "on_each_pair's_order": {"agree": 1, "disagree": 0}, "mean_difference": -0.045, "mean_absolute_difference_as_percent_of_the_mean_size": 4.1, "mean_absolute_difference_in_changes_between_members_as_percent_of_their_mean_size": 13.0}, "rev-vdW-DF2 against r²SCAN+rVV10": {"on_each_member's_sign": {"agree": 2, "disagree": 0}, "on_each_pair's_order": {"agree": 1, "disagree": 0}, "mean_difference": -0.405, "mean_absolute_difference_as_percent_of_the_mean_size": 36.7, "mean_absolute_difference_in_changes_between_members_as_percent_of_their_mean_size": 13.0}, "RPBE against r²SCAN+rVV10": {"on_each_member's_sign": {"agree": 2, "disagree": 0}, "on_each_pair's_order": {"agree": 1, "disagree": 0}, "mean_difference": -0.555, "mean_absolute_difference_as_percent_of_the_mean_size": 50.2, "mean_absolute_difference_in_changes_between_members_as_percent_of_their_mean_size": 4.3}}}]}